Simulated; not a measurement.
{"formula": "AgPuTe2", "space_group": "P-42_1m", "property": "effective masses", "method": {"name": "r²SCAN+rVV10 without spin–orbit coupling or phonons, as the bare bands' conductivity masses, averaged over each edge's carriers at 300 K", "program": "The DFT code and BoltzTraP2 26.3.1", "known_error": "We have no test on magnets or on bands as narrow as its electrons', whose masses depend strongly on the functional, and whose real carriers often hop as small polarons."}, "notes": ["A carrier's mass is the harmonic mean over directions.", "The distance to the next band is the least at one k-point, among the states within 0.1 eV of the edge.", "A density-of-states mass is that of one band with both spins which would hold as many carriers.", "The moments are held in their order, which a real crystal may have lost at 300 K. Another order, even of nearly the same energy, can halve or double a heavy mass.", "In reality an actinide's 5f bands are much changed by spin–orbit coupling and by correlation, which are left out, so the figures for any edge that is made of them are only a rough guide.", "Coordinates of k are in the reciprocal axes of the conventional cell.", "The remaining notes are on the crystal's structure and ground state.", "A partly filled 5f shell has several states in r²SCAN, and a calculation can end in one that is up to 0.1 eV per atom above the lowest, with another gap and another ranking of the magnetic orders.", "The ground state's two gaps alone don't show whether spin–orbit coupling has inverted the bands.", "With spin–orbit coupling a gap in r²SCAN+rVV10 is usually too narrow, unless the bands are inverted, so it needn't be nearer the real one than the gap without.", "r²SCAN+rVV10 can choose the wrong magnetic order, or give one to a crystal that really has none."], "caution": "Some of these results are doubtful; see the notes after them.", "structure": {"cell": {"a": 7.205, "c": 4.713}, "sites": [["Ag", "2a", 0, 0, 0], ["Pu", "2c", 0, 0.5, 0.2041], ["Te", "4e", 0.2021, 0.7021, 0.7165]], "relaxed_in": "r²SCAN+rVV10", "starting_structure": "a calculated one from the Alexandria database"}, "values": {"electron_mass_mₑ": 4.4, "electron_masses_by_direction_mₑ": {"in the ab plane": 4.2, "along c": 4.9}, "electron_density_of_states_mass_mₑ": 6.1, "effective_density_of_conduction_states_at_300_K_per_cm3": 3.8e+20, "conduction_bottom_at": "near k = (0.1, 0.1, 0.48)", "distance_to_the_next_conduction_band_of_its_spin_eV": 0.0, "distance_to_the_conduction_bottom_of_the_other_spin_eV": 0.87, "hole_mass_mₑ": 0.9, "hole_masses_by_direction_mₑ": {"in the ab plane": 1.0, "along c": 0.71}, "hole_density_of_states_mass_mₑ": 1.8, "effective_density_of_valence_states_at_300_K_per_cm3": 5.9e+19, "valence_top_at": "near k = (0.19, 0.19, 0)", "distance_to_the_next_valence_band_of_its_spin_eV": 0.0, "distance_to_the_valence_top_of_the_other_spin_eV": 0.14}, "ground_state": {"method": "r²SCAN+rVV10", "program": "dft", "energy_above_hull_meV_per_atom": 33, "magnetic_order": "ferromagnetic", "kind_of_order_is_decided_in_this_method": false}, "notes_on_the_results": {"notes": ["Spin–orbit coupling, which is left out, takes much of r²SCAN+rVV10's gap, so the real masses may be far from these, and even several times lighter.", "HSE06 puts the conduction bottom at Γ, so the electrons' masses may differ from these.", "HSE06 puts the valence top at Γ, so the holes' masses may differ from these.", "The gap of these bands, 0.43 eV, is well under HSE06's, 1.22, so their edges may be other states than the real ones, or have other shapes.", "The remaining notes are on the crystal's structure and ground state.", "The ground state's moments on plutonium are the spins alone, without the orbital moments that spin–orbit coupling brings. The real moments on plutonium, and their order, may be quite different, or they may vanish.", "In r²SCAN+rVV10, a gap as narrow as this crystal's is often half the real one, or less."]}, "run_times": {"this_property": ["r²SCAN+rVV10 single point with band energies, 7 runs (8 atoms, 160 k-points, spin-polarised): from 6.0 min (bands at 211 k-points) to 9.9 min (bands at 265 k-points) on 16 vCPUs (Intel Xeon), summing to 55 min.", "BoltzTraP2, band interpolation and Boltzmann transport (8 atoms, 13 bands, 769 irreducible k-points): 46 s on 4 vCPUs (AMD EPYC).", "Together these used 15 vCPU-hours."]}}